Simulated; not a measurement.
{"formula": "Li2Si3O7", "space_group": "Pbcm", "property": "effective masses", "method": {"name": "r²SCAN without spin–orbit coupling or phonons, as the bare bands' conductivity masses, averaged over each edge's carriers at 300 K", "program": "The DFT code and BoltzTraP2 26.3.1", "known_error": "We have no test on bands as narrow as its holes', whose masses depend strongly on the functional, and whose real carriers often hop as small polarons, while in our tests the electrons' masses of 12 semiconductors were 8% off HSE06's."}, "notes": ["A carrier's mass is the harmonic mean over directions.", "The distance to the next band is the least at one k-point, among the states within 0.1 eV of the edge.", "Coordinates of k are in the reciprocal axes of the conventional cell.", "The remaining notes are on the crystal's structure and ground state.", "The gap in r²SCAN is typically 20 to 30% too narrow, by our tests."], "values": {"electron_mass_mₑ": 0.56, "electron_masses_by_direction_mₑ": {"along b": 0.53, "along a": 0.56, "along c": 0.58}, "electron_density_of_states_mass_mₑ": 0.55, "effective_density_of_conduction_states_at_300_K_per_cm3": 1e+19, "conduction_bottom_at": "Γ", "distance_to_the_next_conduction_band_eV": 0.16, "hole_mass_mₑ": 6.6, "hole_masses_by_direction_mₑ": {"along c": 2.7, "along b": 21, "along a": 30}, "hole_density_of_states_mass_mₑ": 15, "effective_density_of_valence_states_at_300_K_per_cm3": 1.4e+21, "valence_top_at": "near k = (0.5, 0.33, 0)", "distance_to_the_next_valence_band_eV": 0.0}, "structure": {"cell": {"a": 5.977, "b": 4.87, "c": 19.673}, "sites": [["Li", "8e", 0.1446, 0.0595, 0.0438], ["Si", "4d", 0.1514, 0.5824, 0.25], ["Si", "8e", 0.3536, 0.5546, 0.1039], ["O", "4d", 0.0758, 0.9011, 0.25], ["O", "8e", 0.1602, 0.0458, 0.5552], ["O", "8e", 0.2995, 0.5154, 0.1839], ["O", "8e", 0.4121, 0.6186, 0.5899]], "relaxed_in": "r²SCAN", "starting_structure": "a measured one from the Crystallography Open Database"}, "ground_state": {"method": "r²SCAN", "program": "dft", "energy_above_hull_meV_per_atom": 1, "magnetic_order": "none"}, "notes_on_the_results": {"notes": ["The interpolation failed our checks on a uniform k-mesh of 112 points, so these masses are from one of 252, with any finer points near the band edges."]}, "run_times": {"this_property": ["r²SCAN single point with band energies, 14 runs (48 atoms, 16 k-points): from 18 s (bands at 32 k-points) to 80 s (bands at 244 k-points) on 16 vCPUs (AMD EPYC), summing to 14 min.", "r²SCAN single point with band energies, 2 runs (48 atoms, 16 k-points, bands at 1 k-point): 29 to 32 s each on 4 vCPUs (AMD EPYC).", "BoltzTraP2, band interpolation and Boltzmann transport (48 atoms, 13 bands, 610 irreducible k-points): 19 s on 4 vCPUs (AMD EPYC).", "BoltzTraP2, band interpolation and Boltzmann transport (48 atoms, 13 bands, 1,818 irreducible k-points): 49 s on 32 vCPUs (Intel Xeon).", "Together these used 4.1 vCPU-hours."]}}